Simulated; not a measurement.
{"formula": "Ba3In2As4", "space_group": "C2/m", "property": "spin–orbit splittings at the band edges", "method": {"name": "r²SCAN with spin–orbit coupling", "program": "dft", "known_error": "In our tests on 11 semiconductors with no atom heavier than tellurium, r²SCAN's split-off energies were typically 5% under the measured ones (in Carrier and Wei, arXiv:cond-mat/0403409), while its gaps are usually too narrow, and its spin splittings have had only one test against measurement (Sakano et al., arXiv:1205.3005)."}, "notes": ["The bands, and so the gap, were made self-consistent with spin–orbit coupling, with no atom moved.", "The crystal has an inversion, which with time reversal keeps every level twofold, so no band's spins are split.", "Coordinates of k are in the reciprocal axes of the conventional cell."], "caution": "The crystal's structure or ground state is in some doubt; see the notes after the results.", "structure": {"cell": {"a": 14.966, "b": 4.447, "c": 10.141, "beta": 123.74}, "sites": [["Ba", "2a", 0, 0, 0], ["Ba", "4i", 0.3702, 0, 0.2627], ["In", "4i", 0.3161, 0, 0.6547], ["As", "4i", 0.1006, 0, 0.4075], ["As", "4i", 0.3162, 0, 0.9091]], "relaxed_in": "r²SCAN+rVV10", "starting_structure": "a calculated one from the Alexandria database"}, "values": {"r²SCAN_gap_without_the_coupling_eV": 0.23, "r²SCAN_gap_with_the_coupling_eV": 0.22, "valence_top_at": "zone-boundary point k = (0, 0, 0.5)", "conduction_bottom_at": "zone-boundary point k = (1, 0, 0)", "valence_spin_splitting_meV": 0, "valence_spin_splitting_coefficient_α_eV_Å": 0, "conduction_spin_splitting_meV": 0, "conduction_spin_splitting_coefficient_α_eV_Å": 0}, "ground_state": {"method": "r²SCAN+rVV10", "program": "dft", "energy_above_hull_meV_per_atom": 33, "magnetic_order": "none"}, "notes_on_the_results": {"notes": ["Without the coupling, neither edge is a threefold level that lies clear of the other bands, so no split-off energy is given.", "The remaining notes are on the crystal's structure and ground state.", "The crystal lies 33 meV per atom above another structure of this formula, one built by analogy with a form of Ba₃In₂P₄, in space group C2/c.", "In r²SCAN+rVV10, a gap as narrow as this crystal's is often half the real one, or less."]}, "run_times": {"this_property": ["r²SCAN single point, 2 runs (9 atoms): 8 s (40 k-points) and 18 s (144 k-points) on 4 vCPUs (Intel Xeon).", "r²SCAN single point with band energies (9 atoms, 81 k-points, bands at 157 k-points): 12 s on 16 vCPUs (AMD EPYC).", "r²SCAN single point with band energies, 2 runs (9 atoms, 81 k-points): 13 s (bands at 10 k-points) and 22 s (bands at 41 k-points) on 4 vCPUs (Intel Xeon).", "r²SCAN+SOC single point with band energies (9 atoms, 60 k-points, with a search for the band edges over many further k-points): 13 s on 16 vCPUs (AMD EPYC).", "Together these used 11 vCPU-minutes."]}}